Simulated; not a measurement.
{"title": "The residual resistivity of Ru (hcp) with Ni on sites of Ru, 3.1 for each 100 of all its sites", "composition, at.%": {"Ru": 96.9, "Ni": 3.1}, "the perfect crystal": "Ru (hcp), P6_3/mmc (194)", "series": ["The residual resistivity of Ru (hcp) with Ni on sites of Ru", "The residual resistivity of Ru (hcp) with defects, about 3 for each 100 of all the crystal's sites", "The residual resistivity of metals with Ni on sites of the host, about 3 for each 100 of all the crystal's sites"], "method": "The Kubo–Greenwood formula, summed by our own script on the levels and velocities of plane-wave PAW DFT in VASP 6.6.1, in r²SCAN, PBEsol and LDA, all on structures that PBEsol relaxed at 400 eV on 2×2×2 k-points. Each method has one self-consistent run on each cell, on 8 other inequivalent k-points, at 400 eV, with a Gaussian smearing of 0.1 eV and the PBE PAW datasets Ni and Ru. These cells have no spin, since PBEsol, begun with parallel moments, had kept none over 0.15 μB by the end of its relaxation, though its iterations can lose weak ones. A periodic cell conducts perfectly by itself, so each one's conductivity, as a mean over directions, was summed with an added scattering rate η of 0.1 to 0.5 eV (a Lorentzian's half width), and fitted to 1/(ρ + aη) + cη. The result is the cells' mean ρ, and the extrapolation is our own. The atoms are at rest, so it leaves out phonons, as well as grain boundaries, surfaces, spin–orbit coupling and localisation beyond the cell.", "structures found by": "Three supercells of different shapes each had 192 Ru sites. In each, 6 random Ru atoms were replaced by Ni. Each cell was shaken and relaxed on the learned potential PET-MAD, and PBEsol then relaxed its atoms and its cell. The disorder is frozen in, and wasn't annealed. We didn't calculate whether the crystal would hold so much, or would hold it in this form, so a real film may instead have other defects, clusters or a second phase.", "our tests": "We compared about 680 of our results with about 3 defects for each 100 sites, in PBEsol, with the dilute limit by another method and program, which they needn't match exactly. In hosts with ample carriers, about 530 defects with no spin gave a median of 0.99 times that limit, with four fifths between 0.78 and 1.22 times, and all between 0.3 and 2.5. Another 70 weak scatterers, whose limit is under 5 µΩ·cm, gave 0.8 to 2.3 times, and 34 that were run with spin 0.2 to 1.9. In semimetals and other hosts with few carriers, 46 gave 0.1 to 3.3 times. That leaves out the cases that we call unresolved and ten whose guests lay in another place, and no larger amount was compared. The functionals share these errors, so their spread is no bound on them.", "lab check": "This method narrowly passed its lab check on crystals. r²SCAN (or PBEsol, for three with moments) was off by a factor of 1.32 on average, where our limit for passing is 1.35, against the measured residual resistivities of 21 crystals with 2 to 26% of vacancies or solutes. It gave 0.6 to 1.3 times the measured value, but 3.5 times for one nitride whose perfect crystal is unstable. It put in the right order all ten pairs that differ only in amount, and whose measured values differ by over 20%. None had interstitials or exchanged atoms, and none was of NiAl, TiN, Ru, Mo, Rh or Ir.", "results": {"r²SCAN": {"the residual resistivity, in µΩ·cm": 7.7, "the same from each cell alone, µΩ·cm": [6.5, 9.1, 7.5], "the same from η of 0.2 to 0.6 eV, µΩ·cm": 8.3, "the same for the perfect crystal, which should give zero, µΩ·cm": 0.3, "states at the Fermi level, per eV and atom": 0.85, "the perfect crystal's states there": 0.83}, "PBEsol": {"the residual resistivity, in µΩ·cm": 7.6, "the same from each cell alone, µΩ·cm": [6.2, 9.1, 7.7], "the same from η of 0.2 to 0.6 eV, µΩ·cm": 8.2, "the same for the perfect crystal, which should give zero, µΩ·cm": 0.3, "states at the Fermi level, per eV and atom": 0.88, "the perfect crystal's states there": 0.85}, "LDA": {"the residual resistivity, in µΩ·cm": 7.6, "the same from each cell alone, µΩ·cm": [6.4, 9.1, 7.5], "the same from η of 0.2 to 0.6 eV, µΩ·cm": 8.2, "the same for the perfect crystal, which should give zero, µΩ·cm": 0.3, "states at the Fermi level, per eV and atom": 0.88, "the perfect crystal's states there": 0.86}}, "the methods' range, as % of their mean": 1, "the resistivity over the number of defects for each 100 of all the sites, µΩ·cm": {"r²SCAN": 2.5, "PBEsol": 2.4, "LDA": 2.4}, "each element's rough share of the states at the Fermi level within the atoms' spheres, in r²SCAN, %": {"Ru": 96, "Ni": 4}, "the relaxed cells, in PBEsol": {"density, g/cm³": 12.6, "the perfect crystal's density, g/cm³": 12.7, "swelling over the perfect crystal with as many sites, % by volume (unsure by 0.5 points or more)": -0.7, "the largest principal strain of any cell against the perfect crystal, at equal volumes, % (unsure by up to 2 points)": 0.1, "rms move of the atoms from their sites, Å": 0.01, "shortest and typical distance from an atom of the first element to the nearest of the second, Å": {"Ni–Ni": [2.62, 3.7], "Ni–Ru": [2.59, 2.6], "Ru–Ru": [2.59, 2.61]}}, "the first cell": {"vectors, Å": [[5.361, -9.286, -8.457], [10.72, 0.003, 8.454], [-5.361, -9.281, 8.452]], "atoms, Å": [["Ni", 0.01, -7.74, 1.05], ["Ni", 6.69, -8.51, -1.05], ["Ni", 6.7, -10.06, -3.18], ["Ni", 5.36, -1.55, 3.17], ["Ni", 8.04, -3.09, 5.28], ["Ni", 1.34, -3.87, -1.05], ["Ru", 1.35, -14.7, 1.06], ["Ru", 2.69, -15.49, 3.17], ["Ru", 0.0, -12.38, 1.05], ["Ru", 1.34, -13.15, 3.17], ["Ru", 0.0, -12.38, 5.28], ["Ru", 1.32, -13.15, 7.4], ["Ru", -1.34, -10.06, 5.28], ["Ru", 0.0, -10.83, 7.4], ["Ru", -2.68, -7.74, 5.27], ["Ru", -1.35, -8.53, 7.4], ["Ru", 2.68, -17.02, 1.06], ["Ru", 4.02, -17.8, 3.17], ["Ru", 4.01, -14.71, 5.28], ["Ru", 5.36, -15.48, 7.39], ["Ru", 2.67, -12.36, 1.05], ["Ru", 4.02, -13.15, 3.16], ["Ru", 2.67, -12.38, 5.29], ["Ru", 4.01, -13.17, 7.39], ["Ru", 1.34, -10.05, 1.05], ["Ru", 2.68, -10.82, 3.16], ["Ru", 1.34, -10.05, 5.28], ["Ru", 2.68, -10.83, 7.4], ["Ru", 1.33, -10.06, 9.51], ["Ru", 2.67, -10.84, 11.63], ["Ru", 1.33, -8.5, 3.17], ["Ru", 0.0, -7.73, 5.28], ["Ru", 1.34, -8.51, 7.4], ["Ru", -0.01, -7.74, 9.51], ["Ru", 1.34, -8.52, 11.62], ["Ru", -1.33, -5.4, 5.28], ["Ru", 0.0, -6.18, 7.4], ["Ru", 4.02, -14.7, 1.05], ["Ru", 5.36, -15.47, 3.17], ["Ru", 2.68, -12.38, -3.18], ["Ru", 4.03, -13.13, -1.06], ["Ru", 6.7, -14.7, 5.28], ["Ru", 8.04, -15.47, 7.39], ["Ru", 5.36, -12.37, 1.05], ["Ru", 6.7, -13.15, 3.16], ["Ru", 5.36, -12.38, 5.28], ["Ru", 6.7, -13.15, 7.4], ["Ru", 5.35, -12.38, 9.51], ["Ru", 6.7, -13.15, 11.63], ["Ru", 4.03, -10.06, -3.17], ["Ru", 5.39, -10.81, -1.06], ["Ru", 4.02, -10.05, 1.04], ["Ru", 5.36, -10.83, 3.17], ["Ru", 4.02, -10.06, 5.27], ["Ru", 5.36, -10.83, 7.4], ["Ru", 4.02, -10.05, 9.51], ["Ru", 5.34, -10.83, 11.63], ["Ru", 2.68, -7.74, -3.17], ["Ru", 4.02, -8.5, -1.07], ["Ru", 2.67, -7.73, 1.05], ["Ru", 4.03, -8.5, 3.16], ["Ru", 2.68, -7.73, 5.28], ["Ru", 4.03, -8.5, 7.4], ["Ru", 2.68, -7.73, 9.51], ["Ru", 4.02, -8.5, 11.62], ["Ru", 8.04, -17.03, 5.28], ["Ru", 9.39, -17.81, 7.4], ["Ru", 1.33, -5.4, 1.05], ["Ru", 2.68, -6.17, 3.16], ["Ru", 1.34, -5.42, 5.28], ["Ru", 2.68, -6.18, 7.39], ["Ru", 6.7, -14.7, 1.05], ["Ru", 8.03, -15.48, 3.16], ["Ru", 0.01, -3.1, 1.05], ["Ru", 1.34, -3.86, 3.17], ["Ru", 5.37, -12.37, -3.18], ["Ru", 6.7, -13.15, -1.08], ["Ru", 9.38, -14.7, 9.52], ["Ru", 0.0, -15.48, 3.18], ["Ru", 8.04, -12.37, 5.28], ["Ru", 9.38, -13.15, 7.39], ["Ru", 8.05, -12.36, 9.51], ["Ru", -1.35, -13.15, 3.18], ["Ru", 6.7, -10.03, 1.04], ["Ru", 8.04, -10.83, 3.17], ["Ru", 6.7, -10.05, 5.28], ["Ru", 8.04, -10.83, 7.4], ["Ru", 6.7, -10.06, 9.52], ["Ru", 8.04, -10.83, 11.62], ["Ru", 6.7, -10.06, 13.74], ["Ru", -2.68, -10.83, 7.4], ["Ru", 5.38, -7.76, -3.17], ["Ru", 5.36, -7.74, 1.06], ["Ru", 6.7, -8.5, 3.16], ["Ru", 5.37, -7.72, 5.28], ["Ru", 6.7, -8.51, 7.39], ["Ru", 5.38, -7.73, 9.51], ["Ru", 6.7, -8.51, 11.62], ["Ru", 5.35, -7.75, 13.73], ["Ru", -4.02, -8.51, 7.4], ["Ru", 4.03, -5.44, -3.16], ["Ru", 5.37, -6.2, -1.05], ["Ru", 4.02, -5.41, 1.05], ["Ru", 5.35, -6.18, 3.17], ["Ru", 4.01, -5.4, 5.27], ["Ru", 5.36, -6.18, 7.39], ["Ru", 4.02, -5.41, 9.5], ["Ru", 5.36, -6.19, 11.62], ["Ru", 9.38, -14.7, 5.28], ["Ru", 10.72, -15.48, 7.39], ["Ru", -2.71, -12.38, 5.29], ["Ru", 4.03, -3.88, -1.06], ["Ru", 2.66, -3.12, 1.06], ["Ru", 4.02, -3.86, 3.16], ["Ru", 2.69, -3.09, 5.28], ["Ru", 4.01, -3.85, 7.39], ["Ru", 8.04, -12.37, 1.04], ["Ru", 9.38, -13.14, 3.16], ["Ru", 1.34, -0.78, 1.05], ["Ru", 2.67, -1.54, 3.16], ["Ru", 8.02, -10.81, -1.07], ["Ru", 0.0, -17.02, 1.06], ["Ru", 6.7, -8.54, -5.28], ["Ru", 10.72, -12.38, 5.28], ["Ru", 1.34, -13.15, -1.06], ["Ru", 9.38, -10.06, 1.04], ["Ru", 10.72, -10.82, 3.16], ["Ru", 9.38, -10.05, 5.28], ["Ru", 10.73, -10.82, 7.39], ["Ru", 9.38, -10.04, 9.5], ["Ru", 0.0, -10.83, 3.17], ["Ru", 8.02, -7.76, -3.17], ["Ru", 9.37, -8.51, -1.07], ["Ru", 8.03, -7.74, 1.06], ["Ru", 9.38, -8.51, 3.16], ["Ru", 8.04, -7.73, 5.28], ["Ru", 9.4, -8.48, 7.4], ["Ru", 8.05, -7.73, 9.51], ["Ru", -1.33, -8.5, 3.17], ["Ru", 1.34, -14.7, 5.28], ["Ru", 8.04, -6.2, -1.05], ["Ru", 6.7, -5.42, 1.06], ["Ru", 8.04, -6.17, 3.18], ["Ru", 6.7, -5.4, 5.28], ["Ru", 8.04, -6.18, 7.4], ["Ru", 6.7, -5.41, 9.5], ["Ru", 8.05, -6.18, 11.61], ["Ru", 12.06, -14.69, 5.28], ["Ru", 2.69, -15.48, -1.07], ["Ru", 5.36, -3.08, 1.06], ["Ru", 6.71, -3.85, 3.17], ["Ru", 5.37, -3.08, 5.28], ["Ru", 6.73, -3.86, 7.39], ["Ru", 10.73, -12.38, 1.04], ["Ru", 12.06, -13.15, 3.17], ["Ru", -1.32, -10.07, 9.52], ["Ru", 9.38, -10.07, -3.17], ["Ru", 10.72, -10.83, -1.07], ["Ru", 12.08, -10.05, 5.28], ["Ru", 2.68, -10.83, -1.06], ["Ru", 10.72, -7.73, 1.05], ["Ru", 12.06, -8.51, 3.17], ["Ru", 10.72, -7.72, 5.29], ["Ru", 1.34, -8.5, -1.06], ["Ru", 9.38, -5.41, 1.06], ["Ru", 10.73, -6.18, 3.17], ["Ru", 9.38, -5.41, 5.29], ["Ru", 10.73, -6.2, 7.4], ["Ru", 9.39, -5.41, 9.5], ["Ru", 0.0, -6.21, 3.16], ["Ru", 2.68, -12.38, 9.52], ["Ru", 9.37, -3.86, 3.17], ["Ru", 9.37, -3.85, 7.39], ["Ru", 8.05, -3.1, 9.5], ["Ru", -1.33, -3.86, 3.16], ["Ru", 6.67, -0.79, 5.28], ["Ru", 8.03, -1.56, 7.4], ["Ru", 12.06, -10.05, 1.05], ["Ru", 13.4, -10.83, 3.17], ["Ru", 5.37, -17.03, 5.27], ["Ru", 12.05, -8.52, -1.06], ["Ru", 13.4, -7.74, 1.05], ["Ru", 4.02, -8.51, -5.28], ["Ru", 6.7, -14.7, 9.51], ["Ru", 13.4, -6.19, 3.18], ["Ru", 12.06, -5.39, 5.29], ["Ru", 2.68, -6.18, -1.05], ["Ru", 10.73, -3.1, 5.29], ["Ru", 4.01, -10.06, 13.74], ["Ru", 10.72, -1.55, 7.39], ["Ru", 14.74, -10.07, 1.06], ["Ru", 5.39, -10.83, -5.3]]}, "run_times": ["relaxations with the learned potential PET-MAD, and not DFT, 4 runs (192 atoms): 36 to 56 s each on 4 vCPUs (AMD EPYC).", "PBEsol test for moments, in VASP, 3 runs (192 atoms): 2,596 to 3,441 s each on 32 vCPUs (AMD EPYC, Intel Xeon).", "PBEsol relaxation, in VASP, 4 runs (192 atoms): 1,174 to 2,881 s each on 32 vCPUs (AMD EPYC).", "r²SCAN single point with optical matrix elements, in VASP, 6 runs (192 atoms): 1,785 to 6,693 s each on 32 vCPUs (AMD EPYC, Intel Xeon).", "PBEsol single point with optical matrix elements, in VASP, 6 runs (192 atoms): 1,512 to 6,481 s each on 32 vCPUs (AMD EPYC).", "LDA single point with optical matrix elements, in VASP, 6 runs (192 atoms): 1,938 to 8,325 s each on 32 vCPUs (AMD EPYC, Intel Xeon)."]}